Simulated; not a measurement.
{"formula": "Tl4CeSe4", "space_group": "C2/m", "property": "effective masses", "method": {"name": "r²SCAN+rVV10 without spin–orbit coupling or phonons, as the bare bands' conductivity masses, averaged over each edge's carriers at 300 K", "program": "The DFT code and BoltzTraP2 26.3.1"}, "notes": ["A carrier's mass is the harmonic mean over directions.", "The distance to the next band is the least at one k-point, among the states within 0.1 eV of the edge.", "A density-of-states mass gives the effective density of states at 300 K, and can lie under the conductivity mass where a band isn't parabolic.", "Spin–orbit coupling on its heavy atoms can change the masses markedly.", "Values are capped at 50 mₑ. A heavier mass is only rough, and the interpolation's noise can make it far too light.", "Coordinates of k are in the reciprocal axes of the conventional cell.", "The remaining notes are on the crystal's structure and ground state.", "r²SCAN leaves the 4f electron of trivalent Ce at the Fermi level, which can make an insulator a metal. A partly filled 4f shell has several states in r²SCAN, and a calculation can end in one that is up to 0.1 eV per atom above the lowest.", "Without spin–orbit coupling, a narrow gap in r²SCAN+rVV10 of a compound of Sb, Te, Hg or Tl can be too wide as well as too narrow.", "With spin–orbit coupling a gap in r²SCAN+rVV10 is usually too narrow, so it needn't be nearer the real one than the gap without."], "caution": "Some of these results are doubtful; see the notes after them.", "values": {"electron_mass_mₑ": 47, "electron_masses_by_direction_mₑ": {"along b": 18, "at 7° from a": "over 50", "at 7° from the normal to the ab plane": "over 50"}, "electron_density_of_states_mass_mₑ": 31, "effective_density_of_conduction_states_at_300_K_per_cm3": 4.3e+21, "conduction_bottom_at": "zone-boundary point k = (1, 0, 0)", "distance_to_the_next_conduction_band_eV": 0.0, "hole_mass_mₑ": 1.1, "hole_masses_by_direction_mₑ": {"along b": 0.6, "at 2° from a": 1.1, "at 2° from the normal to the ab plane": 9.4}, "hole_density_of_states_mass_mₑ": 2.3, "effective_density_of_valence_states_at_300_K_per_cm3": 8.9e+19, "valence_top_at": "near k = (0.09, 0, −0.29)", "distance_to_the_next_valence_band_eV": 0.1}, "structure": {"cell": {"a": 14, "b": 4.288, "c": 10.577, "beta": 120.67}, "sites": [["Tl", "4i", 0.1868, 0, 0.7584], ["Tl", "4i", 0.4196, 0, 0.5984], ["Ce", "2a", 0, 0, 0], ["Se", "4i", 0.1731, 0, 0.2971], ["Se", "4i", 0.3913, 0, 0.0599]], "relaxed_in": "r²SCAN+rVV10", "starting_structure": "a calculated one from the Alexandria database"}, "ground_state": {"method": "r²SCAN+rVV10", "program": "dft", "energy_above_hull_meV_per_atom": 0, "magnetic_order": "none"}, "notes_on_the_results": {"notes": ["The conduction band comes within 0.02 eV of its bottom at a point near k = (0.09, 0, −0.29) too.", "Electrons, whose edge lies at the zone-boundary point k = (1, 0, 0): 17.8 mₑ along b, 150 at 7° from a and 860 at 7° from the normal to the ab plane, with a harmonic mean of 46.9. Their band comes within 0.02 eV of that edge at a point near k = (0.09, 0, −0.29), where the gap counts as direct. Their density-of-states mass, with all bands and valleys, is 30.7 mₑ. At the edge's own wavevector, the next band lies 0.13 eV higher. Among the states within 0.1 eV of the edge, that vertical distance falls to zero.", "HSE06 puts the conduction bottom near k = (0, 0.45, 0.5), so the electrons' masses may differ from these.", "HSE06 puts the valence top at Γ, so the holes' masses may differ from these.", "The gap of these bands, 0.61 eV, is well under HSE06's with spin–orbit coupling, 1.05, so their edges may be other states than the real ones, or have other shapes.", "The conduction band may be cerium's 4f, which r²SCAN misplaces.", "A check of the slopes at some points suggests that the interpolation makes the electrons about 8% too heavy.", "The remaining notes are on the crystal's structure and ground state.", "Its Ce comes out tetravalent, with no moment, which is doubtful in a compound without N, O, F or Cl: in our tests Ce was trivalent in all 30 such compounds that had a gap and a measured structure, though most of their formulas ask for that. So the real crystal, if it exists, may have moments on Ce, and then a narrower gap or none, whatever the method's usual error."], "on_the_method": {"known_error": "We have no test on bands as narrow as its electrons', whose masses depend strongly on the functional, and whose real carriers often hop as small polarons."}}, "run_times": {"this_property": ["r²SCAN+rVV10 single point with band energies, 5 runs (9 atoms, 108 k-points): from 19 s (bands at 58 k-points) to 44 s (bands at 320 k-points) on 16 vCPUs, summing to 2.5 min.", "r²SCAN+rVV10 single point with band energies (9 atoms, 108 k-points, bands at 2 k-points): 18 s on 4 vCPUs (Intel Xeon).", "BoltzTraP2, band interpolation and Boltzmann transport (9 atoms, 9 bands, 563 irreducible k-points): 7 s on 4 vCPUs (AMD EPYC).", "Together these used 41 vCPU-minutes."]}}